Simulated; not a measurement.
{"material": "Er₅Si₃ on H-terminated diamond(110)", "family": "contacts to diamond", "design": {"semiconductor": "diamond", "face": "(110)", "contact": "Er5Si3", "termination": "H"}, "name": "Er₅Si₃ on H-terminated diamond(110)", "semiconductor": "diamond", "semiconductor_face": "(110)", "contact": "Er5Si3", "contact_structure": "Mn₅Si₃ type", "contact_space_group": "P6_3/mcm", "spin": "none, so any magnetic order is left out", "terminating_element": "H", "segregated_element": null, "method": "Periodic cells of alternating semiconductor and contact, each with two interfaces and its own orientation of the contact, which takes the strain. The learned potential PET-MAD chose each cell's endings and arrangement. Our DFT code then relaxed all but the semiconductor's middle in r²SCAN (PAW, 480 eV). A barrier joins r²SCAN's Fermi level to the bulk's HSE06 band edges through the electrostatic potential in that middle, with spin–orbit coupling in the valence edge. It and the interface energy are means of the cell's two interfaces. The interface energy is against the bulk semiconductor and the strained contact, whose strain energy is the learned potential's, at the chemical potentials given, which are in the middle of any range that is left free, and against the pure element for any added atoms. That with no reservoir has each cell at the potentials that favour it least, of those that the two crystals allow. A relaxation has settled once its forces are under 0.12 eV/Å and the next step promises under 0.03 eV, or once they are under 0.35 eV/Å and two steps have gained under 0.03 eV.", "check_against_measurements": {"summary": "This method failed its comparison with measurements on such contacts. Against published hole barriers of 38 contacts on bare or terminated diamond, it was 0.62 eV off (root mean square), and 0.31 eV too high on average. The difference between two contacts or terminations was 0.66 eV off, which ties with the 0.67 eV of predicting none. Compounds and interface energies are unchecked. That comparison came before terminated faces were made to keep their order, and a rerun of most of those cases was no better. The calculated gap is 5.30 eV, against a measured 5.47 (as quoted by Baumann and Nemanich, Journal of Applied Physics 83, 2072, 1998). So these values are this method's, and aren't known to be a real contact's.", "properties": {}}, "known_limit": "Where our DFT code holds a lanthanide's 4f shell in the core, it uses pslibrary's PAW files with an added f projector. That projector was set by agreement with VASP, so a repeat in VASP isn't wholly independent.", "notes": ["with one cell, the barrier is that of the arrangement found, and another search could give a different one", "the 4f electrons of Er are held in the core, as for a trivalent atom", "every interface is clean and at 0 K; the search lets the outer 3 to 4 Å of each crystal mix, which for a reactive metal can take up most or all of the contact, as that may be only 11 Å thick", "the search is short and can miss the lowest arrangement, and the barriers have no image lowering or band bending", "the k-mesh is shifted to leave out the zone's centre, so states at a band's very edge aren't sampled; a negative barrier means that the Fermi level lies in the band, and its size is rough", "VASP supplied the band edges' small steps from the k-mesh to the true extrema, and the spin–orbit shift", "the learned potential was given Y in place of Er", "each face has one terminating atom for each of its outer atoms, and the search favoured arrangements that keep that layer on it under the contact"], "electron_barrier_eV": 4.31, "hole_barrier_eV": 0.99, "hse06_band_gap_eV": 5.3, "interface_energy_J_per_m2": 0.53, "interface_energy_with_no_reservoir_J_per_m2": 0.66, "values_are": "means over the cells", "cells_without_a_result": 0, "barrier_standard_error_eV": 0.14, "barrier_standard_error_is": "from the 0.14 eV by which such a contact's cells usually scatter", "chemical_potentials_against_the_elements_eV": {"C": 0.0, "Er": -0.64, "Si": -1.06}, "cells": [{"contact_face": "(10-10)", "contact_strains_percent": [4.7, -1.6], "area_angstrom2": 53.8, "formula": "C168H24Er22Si14", "electron_barrier_eV": 4.31, "hole_barrier_eV": 0.99, "interface_energy_J_per_m2": 0.53, "k_mesh": [4, 4, 1], "largest_force_eV_per_angstrom": 0.182, "relaxation_settled": true, "thickest_mixed_layer_angstrom": 0.0, "contact_atoms": 36, "contact_atoms_over_3.6_angstrom_from_the_semiconductors": 35, "structure_from_the_learned_potential": {"lattice_angstrom": [[5.035, 3.561, 0.0], [-5.035, 7.121, 0.0], [-4.724, 1.706, 38.494]], "species": ["Si", "Si", "Er", "Er", "Er", "Er", "Si", "Si", "Er", "Er", "H", "H", "H", "H", "H", "H", "H", "H", "H", "H", "H", "H", "C", "C", "C", "C", "C", "C", "C", "C", "C", "C", "C", "C", "C", "C", "C", "C", "C", "C", "C", "C", "C", "C", "C", "C", "C", "C", "C", "C", "C", "C", "C", "C", "C", "C", "C", "C", "C", "C", "C", "C", "C", "C", "C", "C", "C", "C", "C", "C", "C", "C", "C", "C", "C", "C", "C", "C", "C", "C", "C", "C", "C", "C", "C", "C", "C", "C", "C", "C", "C", "C", "C", "C", "C", "C", "C", "C", "C", "C", "C", "C", "C", "C", "C", "C", "C", "C", "C", "C", "C", "C", "C", "C", "C", "C", "C", "C", "C", "C", "C", "C", "C", "C", "C", "C", "C", "C", "C", "C", "C", "C", "C", "C", "C", "C", "C", "C", "C", "C", "C", "C", "C", "C", "C", "C", "C", "C", "C", "C", "C", "C", "C", "C", "C", "C", "C", "C", "C", "C", "C", "C", "C", "C", "C", "C", "C", "C", "C", "C", "C", "C", "C", "C", "C", "C", "C", "C", "C", "C", "C", "C", "C", "C", "C", "C", "C", "C", "C", "C", "H", "H", "H", "H", "H", "H", "H", "H", "H", "H", "H", "H", "Er", "Er", "Si", "Si", "Er", "Er", "Er", "Er", "Si", "Si", "Si", "Si", "Er", "Er", "Er", "Er", "Si", "Si", "Er", "Er", "Er", "Er", "Er", "Er", "Si", "Si"], "cartesian_positions_angstrom": [[-1.806, 2.935, -15.899], [-1.203, 7.444, -15.89], [3.532, 3.408, -15.719], [1.017, 1.629, -15.677], [0.381, 5.189, -15.012], [-3.39, 5.197, -15.006], [1.656, 3.401, -13.383], [-4.664, 6.983, -13.366], [-1.289, 2.104, -13.116], [-1.728, 8.277, -13.091], [0.016, 10.365, -10.323], [1.258, 8.332, -10.332], [1.25, 1.212, -10.331], [-2.528, 6.812, -10.33], [1.271, 4.762, -10.331], [2.517, 3.245, -10.336], [-1.256, 4.761, -10.328], [3.775, 4.747, -10.325], [2.516, 6.835, -10.313], [-1.234, 8.321, -10.322], [0.008, 6.815, -10.322], [0.008, 3.259, -10.323], [-3.77, 5.362, -9.412], [0.01, 9.774, -9.404], [1.258, 1.8, -9.408], [-2.513, 6.214, -9.407], [-1.261, 1.805, -9.411], [-1.256, 5.359, -9.412], [1.259, 5.356, -9.412], [2.517, 2.655, -9.414], [-0.0, 2.655, -9.408], [2.513, 6.211, -9.406], [0.003, 6.212, -9.408], [-1.253, 8.931, -9.398], [1.261, 8.009, -8.186], [1.26, 0.886, -8.18], [0.004, 7.126, -8.181], [-2.514, 7.13, -8.183], [3.779, 4.446, -8.186], [-1.254, 8.007, -8.18], [-2.515, 3.566, -8.183], [-1.257, 4.45, -8.181], [2.519, 3.565, -8.183], [-5.033, 7.126, -8.181], [0.002, 3.568, -8.181], [1.262, 4.45, -8.181], [1.261, 8.904, -6.928], [0.0, 9.795, -6.923], [-2.514, 6.233, -6.927], [0.001, 6.229, -6.926], [2.517, 6.229, -6.924], [-1.258, 8.902, -6.922], [0.002, 2.673, -6.925], [-1.257, 5.34, -6.922], [3.779, 5.341, -6.927], [1.26, 1.781, -6.924], [1.259, 5.339, -6.922], [2.519, 2.672, -6.925], [-2.517, 7.12, -5.665], [0.002, 3.56, -5.663], [0.001, 10.686, -5.665], [-1.258, 4.451, -5.664], [-1.258, 8.01, -5.665], [3.773, 4.449, -5.667], [-2.515, 3.558, -5.664], [1.26, 8.01, -5.67], [1.26, 4.453, -5.662], [-0.0, 7.118, -5.666], [2.515, 3.557, -5.664], [-3.774, 8.014, -5.664], [1.263, 1.783, -4.403], [0.001, 2.669, -4.405], [1.258, 5.343, -4.404], [-0.001, 9.793, -4.407], [0.001, 6.233, -4.403], [-1.256, 5.342, -4.405], [-2.517, 6.23, -4.406], [2.519, 6.228, -4.405], [-1.257, 1.779, -4.408], [-3.778, 5.341, -4.408], [2.522, 2.671, -4.404], [-1.258, 8.9, -4.406], [-2.518, 7.121, -3.147], [1.259, 8.011, -3.147], [2.518, 3.561, -3.147], [-3.777, 8.011, -3.147], [0.0, 3.561, -3.147], [3.777, 4.451, -3.147], [0.0, 7.121, -3.147], [-1.259, 4.451, -3.147], [0.0, 0.0, -3.147], [-1.259, 8.011, -3.147], [-2.518, 3.561, -3.147], [1.259, 4.451, -3.147], [-1.259, 8.902, -1.888], [-2.518, 6.231, -1.888], [3.777, 5.341, -1.888], [2.518, 2.67, -1.888], [1.259, 5.341, -1.888], [0.0, 2.67, -1.888], [-3.777, 5.341, -1.888], [0.0, 6.231, -1.888], [1.259, 1.78, -1.888], [0.0, 9.792, -1.888], [-1.259, 5.341, -1.888], [2.518, 6.231, -1.888], [0.0, 0.0, -0.629], [-1.259, 8.011, -0.629], [0.0, 3.561, -0.629], [3.777, 4.451, -0.629], [-2.518, 3.561, -0.629], [1.259, 4.451, -0.629], [-2.518, 7.121, -0.629], [1.259, 8.011, -0.629], [2.518, 3.561, -0.629], [1.259, 0.89, -0.629], [0.0, 7.121, -0.629], [-1.259, 4.451, -0.629], [1.259, 1.78, 0.629], [0.0, 9.792, 0.629], [1.259, 5.341, 0.629], [0.0, 2.67, 0.629], [-1.259, 5.341, 0.629], [2.518, 6.231, 0.629], [-1.259, 8.902, 0.629], [-2.518, 6.231, 0.629], [-1.259, 1.78, 0.629], [2.518, 2.67, 0.629], [-3.777, 5.341, 0.629], [0.0, 6.231, 0.629], [2.518, 3.561, 1.888], [1.259, 0.89, 1.888], [-2.518, 3.561, 1.888], [1.259, 4.451, 1.888], [0.0, 7.121, 1.888], [-1.259, 4.451, 1.888], [0.0, 0.0, 1.888], [-1.259, 8.011, 1.888], [0.0, 3.561, 1.888], [3.777, 4.451, 1.888], [-2.518, 7.121, 1.888], [1.259, 8.011, 1.888], [-1.259, 1.78, 3.147], [2.518, 2.67, 3.147], [-1.259, 5.341, 3.147], [2.518, 6.231, 3.147], [-3.777, 5.341, 3.147], [0.0, 6.231, 3.147], [1.259, 1.78, 3.147], [0.0, 9.792, 3.147], [1.259, 5.341, 3.147], [0.0, 2.67, 3.147], [-1.259, 8.902, 3.147], [-2.518, 6.231, 3.147], [0.006, 7.121, 4.404], [0.004, 3.56, 4.404], [1.264, 8.009, 4.403], [3.782, 4.45, 4.404], [2.524, 7.122, 4.403], [0.005, 0.001, 4.406], [-1.253, 4.449, 4.403], [-1.254, 8.008, 4.404], [-2.513, 7.12, 4.405], [-3.771, 8.009, 4.402], [2.522, 3.56, 4.406], [1.262, 4.448, 4.403], [0.004, 6.222, 5.657], [2.523, 6.222, 5.657], [-1.25, 8.909, 5.659], [-1.254, 5.346, 5.66], [1.265, 8.906, 5.658], [0.008, 2.663, 5.659], [2.524, 2.662, 5.662], [3.784, 5.348, 5.66], [1.264, 1.784, 5.661], [0.009, 9.786, 5.661], [-2.512, 6.225, 5.662], [1.264, 5.345, 5.658], [-2.512, 3.58, 6.878], [3.787, 4.429, 6.885], [-1.252, 4.431, 6.887], [0.008, 3.581, 6.884], [0.01, 7.139, 6.883], [-1.25, 7.99, 6.885], [2.525, 3.578, 6.89], [1.267, 7.994, 6.886], [-2.511, 7.141, 6.889], [1.268, 4.435, 6.889], [0.01, 0.015, 6.894], [-3.769, 7.995, 6.894], [-1.252, 8.61, 7.796], [3.791, 5.034, 7.804], [-2.52, 6.537, 7.805], [0.024, 6.532, 7.801], [2.51, 6.545, 7.805], [-1.252, 5.024, 7.809], [1.274, 8.584, 7.807], [1.266, 5.023, 7.81], [2.52, 2.992, 7.815], [0.02, 2.986, 7.81], [0.014, 10.099, 7.811], [1.268, 1.475, 7.81], [-0.99, 7.375, 10.559], [-1.38, 2.842, 10.589], [0.678, 5.127, 10.842], [-3.052, 5.099, 10.845], [1.963, 3.344, 12.477], [-4.334, 6.89, 12.474], [1.334, 6.892, 13.133], [-1.19, 5.122, 13.204], [-1.485, 8.205, 13.354], [-0.881, 2.027, 13.367], [1.064, 4.616, 15.142], [-3.442, 5.614, 15.142], [1.33, 1.554, 15.522], [3.849, 3.337, 15.526], [-0.553, 6.896, 16.193], [-1.826, 3.338, 16.195], [-1.884, 8.768, 17.978], [-0.494, 1.466, 17.98], [-3.686, 5.979, 17.98], [1.305, 4.254, 17.983], [-0.557, 6.893, 19.769], [-1.828, 3.341, 19.77], [3.846, 3.337, 20.435], [1.326, 1.558, 20.438], [-3.441, 5.617, 20.818], [1.06, 4.62, 20.818]]}, "structure_relaxed_in_r2scan": {"lattice_angstrom": [[5.035, 3.561, 0.0], [-5.035, 7.121, 0.0], [-4.699, 1.706, 38.073]], "species": ["Si", "Si", "Er", "Er", "Er", "Er", "Si", "Si", "Er", "Er", "H", "H", "H", "H", "H", "H", "H", "H", "H", "H", "H", "H", "C", "C", "C", "C", "C", "C", "C", "C", "C", "C", "C", "C", "C", "C", "C", "C", "C", "C", "C", "C", "C", "C", "C", "C", "C", "C", "C", "C", "C", "C", "C", "C", "C", "C", "C", "C", "C", "C", "C", "C", "C", "C", "C", "C", "C", "C", "C", "C", "C", "C", "C", "C", "C", "C", "C", "C", "C", "C", "C", "C", "C", "C", "C", "C", "C", "C", "C", "C", "C", "C", "C", "C", "C", "C", "C", "C", "C", "C", "C", "C", "C", "C", "C", "C", "C", "C", "C", "C", "C", "C", "C", "C", "C", "C", "C", "C", "C", "C", "C", "C", "C", "C", "C", "C", "C", "C", "C", "C", "C", "C", "C", "C", "C", "C", "C", "C", "C", "C", "C", "C", "C", "C", "C", "C", "C", "C", "C", "C", "C", "C", "C", "C", "C", "C", "C", "C", "C", "C", "C", "C", "C", "C", "C", "C", "C", "C", "C", "C", "C", "C", "C", "C", "C", "C", "C", "C", "C", "C", "C", "C", "C", "C", "C", "C", "C", "C", "C", "C", "H", "H", "H", "H", "H", "H", "H", "H", "H", "H", "H", "H", "Er", "Er", "Si", "Si", "Er", "Er", "Er", "Er", "Si", "Si", "Si", "Si", "Er", "Er", "Er", "Er", "Si", "Si", "Er", "Er", "Er", "Er", "Er", "Er", "Si", "Si"], "cartesian_positions_angstrom": [[-1.818, 2.974, -15.756], [-1.225, 7.474, -15.764], [3.515, 3.446, -15.507], [0.994, 1.668, -15.516], [0.383, 5.205, -14.881], [-3.425, 5.246, -14.882], [1.651, 3.408, -13.241], [-4.691, 7.044, -13.242], [-1.258, 2.2, -12.975], [-1.782, 8.248, -12.996], [-0.004, 10.363, -10.34], [1.246, 8.342, -10.347], [1.243, 1.208, -10.34], [-2.546, 6.798, -10.346], [1.249, 4.766, -10.337], [2.499, 3.245, -10.339], [-1.268, 4.779, -10.346], [3.771, 4.737, -10.329], [2.494, 6.817, -10.337], [-1.258, 8.326, -10.331], [-0.007, 6.798, -10.341], [0.014, 3.254, -10.338], [-3.789, 5.36, -9.42], [-0.009, 9.78, -9.418], [1.249, 1.796, -9.416], [-2.531, 6.213, -9.419], [-1.268, 1.801, -9.42], [-1.272, 5.359, -9.42], [1.246, 5.355, -9.417], [2.504, 2.659, -9.417], [-0.007, 2.653, -9.419], [2.504, 6.209, -9.421], [-0.012, 6.21, -9.418], [-1.27, 8.933, -9.408], [1.249, 8.008, -8.19], [1.25, 0.889, -8.184], [-0.011, 7.124, -8.188], [-2.527, 7.125, -8.191], [3.769, 4.45, -8.187], [-1.268, 8.01, -8.187], [-2.527, 3.563, -8.189], [-1.269, 4.451, -8.185], [2.511, 3.562, -8.184], [-5.044, 7.124, -8.184], [-0.009, 3.566, -8.188], [1.252, 4.448, -8.183], [1.25, 8.9, -6.925], [-0.009, 9.794, -6.923], [-2.527, 6.235, -6.926], [-0.009, 6.233, -6.924], [2.51, 6.231, -6.925], [-1.268, 8.903, -6.922], [-0.01, 2.674, -6.925], [-1.269, 5.342, -6.92], [3.769, 5.341, -6.924], [1.249, 1.781, -6.921], [1.249, 5.34, -6.922], [2.509, 2.673, -6.921], [-2.527, 7.121, -5.666], [-0.006, 3.562, -5.666], [-0.006, 10.681, -5.663], [-1.265, 4.452, -5.662], [-1.267, 8.01, -5.665], [3.771, 4.451, -5.664], [-2.525, 3.561, -5.666], [1.253, 8.013, -5.665], [1.255, 4.451, -5.662], [-0.006, 7.123, -5.665], [2.513, 3.56, -5.662], [-3.784, 8.013, -5.662], [1.253, 1.782, -4.404], [-0.005, 2.673, -4.407], [1.256, 5.342, -4.405], [-0.004, 9.791, -4.405], [-0.002, 6.233, -4.406], [-1.263, 5.344, -4.404], [-2.522, 6.233, -4.406], [2.515, 6.232, -4.406], [-1.262, 1.78, -4.405], [-3.781, 5.342, -4.405], [2.514, 2.67, -4.405], [-1.263, 8.9, -4.406], [-2.518, 7.121, -3.147], [1.259, 8.011, -3.147], [2.518, 3.561, -3.147], [-3.777, 8.011, -3.147], [0.0, 3.561, -3.147], [3.777, 4.451, -3.147], [0.0, 7.121, -3.147], [-1.259, 4.451, -3.147], [0.0, 0.0, -3.147], [-1.259, 8.011, -3.147], [-2.518, 3.561, -3.147], [1.259, 4.451, -3.147], [-1.259, 8.902, -1.888], [-2.518, 6.231, -1.888], [3.777, 5.341, -1.888], [2.518, 2.67, -1.888], [1.259, 5.341, -1.888], [0.0, 2.67, -1.888], [-3.777, 5.341, -1.888], [0.0, 6.231, -1.888], [1.259, 1.78, -1.888], [0.0, 9.792, -1.888], [-1.259, 5.341, -1.888], [2.518, 6.231, -1.888], [0.0, 0.0, -0.629], [-1.259, 8.011, -0.629], [0.0, 3.561, -0.629], [3.777, 4.451, -0.629], [-2.518, 3.561, -0.629], [1.259, 4.451, -0.629], [-2.518, 7.121, -0.629], [1.259, 8.011, -0.629], [2.518, 3.561, -0.629], [1.259, 0.89, -0.629], [0.0, 7.121, -0.629], [-1.259, 4.451, -0.629], [1.259, 1.78, 0.629], [0.0, 9.792, 0.629], [1.259, 5.341, 0.629], [0.0, 2.67, 0.629], [-1.259, 5.341, 0.629], [2.518, 6.231, 0.629], [-1.259, 8.902, 0.629], [-2.518, 6.231, 0.629], [-1.259, 1.78, 0.629], [2.518, 2.67, 0.629], [-3.777, 5.341, 0.629], [0.0, 6.231, 0.629], [2.518, 3.561, 1.888], [1.259, 0.89, 1.888], [-2.518, 3.561, 1.888], [1.259, 4.451, 1.888], [0.0, 7.121, 1.888], [-1.259, 4.451, 1.888], [0.0, 0.0, 1.888], [-1.259, 8.011, 1.888], [0.0, 3.561, 1.888], [3.777, 4.451, 1.888], [-2.518, 7.121, 1.888], [1.259, 8.011, 1.888], [-1.259, 1.78, 3.147], [2.518, 2.67, 3.147], [-1.259, 5.341, 3.147], [2.518, 6.231, 3.147], [-3.777, 5.341, 3.147], [0.0, 6.231, 3.147], [1.259, 1.78, 3.147], [0.0, 9.792, 3.147], [1.259, 5.341, 3.147], [0.0, 2.67, 3.147], [-1.259, 8.902, 3.147], [-2.518, 6.231, 3.147], [0.002, 7.12, 4.405], [-0.001, 3.559, 4.406], [1.26, 8.015, 4.406], [3.777, 4.453, 4.408], [2.519, 7.123, 4.406], [0.001, 0.0, 4.405], [-1.256, 4.453, 4.406], [-1.258, 8.011, 4.406], [-2.517, 7.118, 4.405], [-3.774, 8.012, 4.407], [2.517, 3.56, 4.407], [1.256, 4.452, 4.406], [0.002, 6.228, 5.667], [2.519, 6.226, 5.666], [-1.256, 8.908, 5.667], [-1.256, 5.344, 5.667], [1.26, 8.904, 5.667], [0.002, 2.666, 5.668], [2.518, 2.668, 5.669], [3.779, 5.345, 5.673], [1.259, 1.784, 5.669], [0.004, 9.79, 5.666], [-2.516, 6.227, 5.667], [1.261, 5.346, 5.665], [-2.514, 3.579, 6.896], [3.775, 4.428, 6.899], [-1.255, 4.433, 6.897], [0.005, 3.584, 6.893], [0.007, 7.137, 6.901], [-1.255, 7.99, 6.897], [2.516, 3.578, 6.902], [1.265, 7.996, 6.898], [-2.518, 7.138, 6.898], [1.262, 4.437, 6.896], [0.002, 0.016, 6.9], [-3.776, 7.993, 6.899], [-1.258, 8.599, 7.814], [3.767, 5.016, 7.826], [-2.534, 6.538, 7.815], [0.022, 6.535, 7.82], [2.508, 6.549, 7.822], [-1.255, 5.023, 7.817], [1.275, 8.583, 7.819], [1.251, 5.015, 7.822], [2.511, 3.003, 7.829], [0.015, 2.994, 7.819], [0.01, 10.11, 7.819], [1.259, 1.464, 7.819], [-0.888, 7.465, 10.586], [-1.474, 2.847, 10.58], [0.689, 5.179, 10.826], [-3.052, 5.132, 10.83], [1.942, 3.391, 12.489], [-4.308, 6.916, 12.492], [1.336, 6.934, 13.124], [-1.182, 5.152, 13.104], [-1.478, 8.243, 13.356], [-0.89, 2.061, 13.355], [1.058, 4.649, 15.054], [-3.424, 5.654, 15.055], [1.334, 1.591, 15.434], [3.852, 3.37, 15.431], [-0.549, 6.921, 16.076], [-1.818, 3.379, 16.076], [-1.903, 8.838, 17.839], [-0.465, 1.461, 17.838], [-3.696, 6.029, 17.839], [1.328, 4.27, 17.838], [-0.55, 6.92, 19.602], [-1.819, 3.378, 19.601], [3.852, 3.368, 20.245], [1.333, 1.589, 20.243], [-3.426, 5.654, 20.623], [1.059, 4.646, 20.623]]}}], "notes_on_the_results": {"notes": ["the search could add or remove atoms at the chemical potentials given, as if from a reservoir, and the interface energy includes what that gained; had the two crystals been their only source, with pure elements left over, the same cells would give 0.66 J/m², or less if those elements reacted in turn"]}, "run_times": ["structure search with the learned potential PET-MAD (228 atoms): 1,763 s on 16 vCPUs (AMD EPYC).", "r²SCAN relaxation in our DFT code (228 atoms): 234 s on 16 vCPUs (Intel Xeon).", "r²SCAN single point in our DFT code (228 atoms): 1,281 s on 16 vCPUs (Intel Xeon)."]}